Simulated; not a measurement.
{"formula": "PdGeSeS2", "space_group": "C2/m", "property": "band gap under pressure", "method": {"name": "r²SCAN+rVV10, from cells of slightly less and more volume with the shape and atoms relaxed, at 0 K", "program": "dft", "known_error": "In our tests of r²SCAN on nine mostly stiff crystals without moments, the gap's dE/d ln V was on average 1.0 eV from the measured one and its dE/dP 7 meV per GPa, though a soft crystal's error per GPa can be many times that."}, "notes": ["Its molecules, chains or layers are only weakly bound to one another, so the modulus, and any slope per GPa, is rough.", "The remaining notes are on the crystal's structure and ground state.", "The gap in r²SCAN+rVV10 is typically 20 to 30% too narrow, by our tests."], "structure": {"cell": {"a": 14.324, "b": 3.502, "c": 9.364, "beta": 107.33}, "sites": [["Pd", "4i", 0.1174, 0, 0.4823], ["Ge", "4i", 0.4152, 0, 0.1904], ["Se", "4i", 0.4118, 0, 0.7071], ["S", "4i", 0.1294, 0, 0.9646], ["S", "4i", 0.3251, 0, 0.3476]], "relaxed_in": "r²SCAN+rVV10", "starting_structure": "a calculated one from the Open Quantum Materials Database"}, "values": {"gap_slope_with_pressure_meV_per_GPa": -105, "gap_slope_with_log_volume_eV": 2.43, "least_direct_gap_slope_with_log_volume_eV": 2.17, "hydrostatic_bulk_modulus_GPa": 23.1}, "ground_state": {"method": "r²SCAN+rVV10", "program": "dft", "energy_above_hull_meV_per_atom": 2, "band_gap_eV": 1.24, "magnetic_order": "none"}, "notes_on_the_results": {"notes": ["With 2% less and more volume (steps of 0.02 in ln V), and the shape and atoms relaxed, the pressure changes by +0.51 and −0.41 GPa, which is a bulk modulus of 23.1 GPa. Each 1% of volume changes a by 0.47%, b by 0.06% and c by 0.46%, and the angles too.", "The r²SCAN+rVV10 gap changes by −48 meV when squeezed and by +49 meV when stretched, so dE/d ln V is 2.43 eV and dE/dP is −105.4 meV per GPa.", "The least direct gap changes by −43 meV when squeezed and by +43 meV when stretched, so its dE/d ln V is 2.17 eV and its dE/dP is −94.0 meV per GPa."]}, "run_times": {"this_property": ["r²SCAN+rVV10 relaxation in a fixed cell, 9 runs (10 atoms, 225 k-points): from 10 s (1 step) to 33 s (6 steps) on 16 vCPUs (AMD EPYC), summing to 3.1 min.", "r²SCAN+rVV10 single point with band energies, 3 runs (10 atoms, 60 k-points, bands at 52 k-points): 5 to 9 s each on 16 vCPUs (AMD EPYC), summing to 20 s.", "Together these used 55 vCPU-minutes."]}}